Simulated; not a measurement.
{"formula": "Gd3NiAlS7", "space_group": "P6_3", "property": "band gap and magnetic moments under pressure", "method": {"name": "r²SCAN, from cells of slightly less and more volume with the shape and atoms relaxed, at 0 K", "program": "dft", "known_error": "In our tests of r²SCAN on nine mostly stiff crystals without moments, the gap's dE/d ln V was on average 1.0 eV from the measured one and its dE/dP 7 meV per GPa, though a soft crystal's error per GPa can be many times that, and those tests say nothing of a magnet's slopes."}, "notes": ["The remaining notes are on the crystal's structure and ground state.", "r²SCAN can choose the wrong magnetic order, or give one to a crystal that really has none."], "caution": "The crystal's structure or ground state is in some doubt; see the notes after the results.", "structure": {"cell": {"a": 9.657, "c": 6.162}, "sites": [["Gd", "6c", 0.1553, 0.3765, 0], ["Ni", "2a", 0, 0, 0.3317], ["Al", "2b", "1/3", "2/3", 0.4248], ["S", "2b", "1/3", "2/3", 0.7862], ["S", "6c", 0.0912, 0.5686, 0.274], ["S", "6c", 0.0988, 0.2296, 0.5916]], "relaxed_in": "r²SCAN", "starting_structure": "a calculated one from the Open Quantum Materials Database"}, "values": {"gap_slope_with_pressure_meV_per_GPa": -23.0, "gap_slope_with_log_volume_eV": 1.52, "least_direct_gap_slope_with_log_volume_eV": 1.09, "log_moment_slope_with_log_volume": 0.03, "hydrostatic_bulk_modulus_GPa": 66.0}, "ground_state": {"method": "r²SCAN", "program": "dft", "energy_above_hull_meV_per_atom": 0, "band_gap_eV": 1.6, "magnetic_order": "antiferromagnetic"}, "notes_on_the_results": {"notes": ["With 2% less and more volume (steps of 0.02 in ln V), and the shape and atoms relaxed, in the same magnetic order, the pressure changes by +1.38 and −1.26 GPa, which is a bulk modulus of 66.0 GPa. Each 1% of volume changes a by 0.35% and c by 0.29%.", "The r²SCAN gap changes by −31 meV when squeezed and by +30 meV when stretched, so dE/d ln V is 1.52 eV and dE/dP is −23.0 meV per GPa.", "The least direct gap changes by −22 meV when squeezed and by +22 meV when stretched, so its dE/d ln V is 1.09 eV and its dE/dP is −16.5 meV per GPa.", "The integral of the spin density's size, which is 1.93 μB per atom, changes by −0.05% when squeezed and by +0.05% when stretched, so d ln m/d ln V is 0.03.", "The remaining notes are on the crystal's structure and ground state.", "Without a U, the gap in r²SCAN of a compound with moments on an open d shell can be several times too narrow."]}, "run_times": {"this_property": ["r²SCAN relaxation in a fixed cell, 7 runs (48 atoms, 40 k-points, spin-polarised): from 97 s (2 steps) to 3.2 min (4 steps) on 16 vCPUs (AMD EPYC), summing to 19 min.", "r²SCAN single point with band energies, 3 runs (48 atoms, 40 k-points, bands at 43 k-points, spin-polarised): 3.0 to 3.1 min each on 16 vCPUs (AMD EPYC), summing to 9.3 min.", "Together these used 7.4 vCPU-hours."]}}